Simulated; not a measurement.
{"formula": "FeCoGeSi", "space_group": "P2_1", "property": "relaxed structure and formation energy", "method": {"name": "r²SCAN", "program": "dft", "known_error": "On magnetic metals in our tests, it missed measured formation enthalpies by 0.08 eV per atom and volumes by 2% on average. Its competing phases and elements may have used any of our builds. Put on one zero, their energies agreed within 0.13 meV per atom in nine of ten, but about one magnetic run in fifty ended in another state."}, "notes": ["A learned potential took the relaxation's first steps, and DFT finished it. No distortion of lower symmetry was looked for, except any that an order of spins or orbitals brings, so the crystal may be unstable against one.", "The hull is built from a list of measured and predicted phases of these elements, in the same method. Most of those were relaxed by a learned potential and then loosely by DFT, which in a few left the potential's cell as it was.", "In our tests the cohesive energies of 22 transition metals missed by 0.4 eV per atom on average, and a compound carries its elements' errors in proportion.", "The states at the Fermi level are averaged over about 0.1 eV.", "Our list of phases has no other structure of this formula, so none was compared.", "r²SCAN puts the magnetic metals Cr, Fe and Co too low in energy beside many of their compounds, so one that has been made can seem unstable, most of all where that element is among its competing phases. In our tests, the formation energies of CoSb, Co₂P, Zr₂Co, HfCo₂, FeGe, FeSi and Cr₃Si lay about 0.1 to 0.2 eV per atom above measured ones, but those of Pt's alloys with Cr or Fe (CrPt₃, FePt, FePt₃ and Fe₃Pt) lay about as far below.", "r²SCAN can give a metal moments that are too large, or that the real one lacks, and can choose the wrong order."], "caution": "Some of these results are doubtful; see the notes after them.", "structure": {"cell": {"a": 4.531, "b": 4.489, "c": 4.526, "beta": 90.67}, "sites": [["Fe", "2a", 0.1314, 0, 0.3826], ["Co", "2a", 0.3606, 0.2722, 0.894], ["Ge", "2a", 0.3415, 0.4794, 0.407], ["Si", "2a", 0.1564, 0.7972, 0.914]], "relaxed_in": "r²SCAN", "before_relaxation": {"source": "a calculated one, made by putting other elements into a structure from the Materials Project or the Crystallography Open Database and relaxing it with the learned potential PET-OMat", "space_group": "P2_1", "cell": {"a": 4.54, "b": 4.542, "c": 4.558, "beta": 90.57}, "sites": [["Fe", "2a", 0.1342, 0, 0.3784], ["Co", "2a", 0.3611, 0.2712, 0.8945], ["Ge", "2a", 0.3391, 0.4804, 0.4092], ["Si", "2a", 0.1562, 0.7987, 0.9125]]}}, "values": {"formation_energy_eV_per_atom": -0.145, "energy_above_hull_meV_per_atom": 146, "cohesive_energy_eV_per_atom": 4.63, "band_gap_eV": 0.0, "states_at_fermi_level_per_eV_per_atom": 0.3, "unenhanced_sommerfeld_coefficient_mJ_per_K2_per_mol_of_atoms": 0.71, "density_g_per_cm3": 7.78, "volume_Å3_per_atom": 11.51, "magnetic_order": "ferromagnetic", "kind_of_order_is_decided_in_this_method": false, "net_moment_μB_per_formula_unit": 1.36, "dimensions_of_bonding": 3, "is_polar": true, "nearest_neighbours_Å": {"Fe–Si": 2.29, "Co–Ge": 2.33, "Co–Si": 2.33}, "neighbours": {"Fe": "3 Si (1 at 2.29, 1 at 2.31 and 1 at 2.57 Å), 4 Ge (2 at 2.36, 1 at 2.53 and 1 at 2.56 Å), 4 Co (2 at 2.74, 1 at 2.81 and 1 at 2.82 Å) and 2 Fe at 2.76 Å", "Co": "4 Si at 2.33 to 2.53 Å, 3 Ge (1 at 2.33, 1 at 2.39 and 1 at 2.50 Å), 4 Fe (2 at 2.74, 1 at 2.81 and 1 at 2.82 Å) and 2 Co at 2.74 Å", "Ge": "3 Co (1 at 2.33, 1 at 2.39 and 1 at 2.50 Å), 4 Fe (2 at 2.36, 1 at 2.53 and 1 at 2.56 Å), 4 Si at 2.77 to 2.84 Å and 2 Ge at 2.79 Å", "Si": "3 Fe (1 at 2.29, 1 at 2.31 and 1 at 2.57 Å), 4 Co at 2.33 to 2.53 Å, 4 Ge at 2.77 to 2.84 Å and 2 Si at 2.77 Å"}, "lowest_mixture_of_other_formulas": [{"formula": "Fe3Co3Si2", "space_group": "R3m", "share_of_atoms": 0.5, "formation_energy_eV_per_atom": -0.383, "structure_is_from": "the Materials Project"}, {"formula": "FeCoSi2", "space_group": "P2_1", "share_of_atoms": 0.25, "formation_energy_eV_per_atom": -0.397, "structure_is_from": "the Materials Project"}, {"formula": "Ge", "share_of_atoms": 0.25}], "energy_above_that_mixture_meV_per_atom": 146}, "notes_on_the_results": {"notes": ["The formation energy is relative to ferromagnetic bcc Fe, ferromagnetic fcc Co (lower in r²SCAN than its usual form), diamond Ge and diamond Si.", "The magnetic order is undecided, since the lowest states are too close to rank with confidence."]}, "run_times": {"relaxation_and_ground_state": ["The learned potential PET-OMat, first guess at the structure, which DFT may not use (8 atoms): 7 s on 4 vCPUs (Intel Xeon).", "r²SCAN single point, 21 runs: from 18 s (8 atoms, 432 k-points, light settings) to 2.7 min (16 atoms, 448 k-points, spin-polarised) on 4 vCPUs, summing to 24 min.", "r²SCAN single point, 2 runs (spin-polarised, light settings): 12 s (16 atoms, 216 k-points) and 22 s (8 atoms, 432 k-points) on 16 vCPUs (Intel Xeon).", "r²SCAN single point (16 atoms, 6×6×6 k-mesh, spin-polarised, light settings): 4 s on one H100 GPU.", "r²SCAN relaxation (8 atoms, 392 k-points, spin-polarised, 7 steps): 30 s on 16 vCPUs (AMD EPYC).", "r²SCAN relaxation, 3 runs (16 atoms, spin-polarised): from 47 s (100 k-points, 6 steps) to 4.1 min (180 k-points, 8 steps) on 4 vCPUs, summing to 6.9 min.", "r²SCAN single point, 5 runs (spin-polarised, light settings): from 83 s (16 atoms, 216 k-points) to 8.7 min (8 atoms, 432 k-points) on 4 vCPUs, summing to 20 min.", "r²SCAN single point with band energies (8 atoms, 972 k-points, bands at 646 k-points, spin-polarised): 3.4 min on 4 vCPUs (Intel Xeon 6975P-C).", "Together these used 3.9 vCPU-hours and 4 s of an H100."]}}